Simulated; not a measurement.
{"formula": "VFeNiAl", "space_group": "F-43m", "property": "Bader charges", "method": {"name": "r²SCAN, with Bader's analysis of the density", "program": "our DFT code", "known_error": "In our tests on over 100 crystals, our DFT code's and VASP's mean charges of an element differed by 0.01 e in the median, and by about 0.3 e at most, in perchlorates, where our DFT code's match a calculation with all the electrons."}, "notes": ["A Bader charge is not an oxidation state: in a salt it's usually smaller, and in an alloy it also counts how the atoms share the space.", "Our own script averages the atoms' charges, and gives any maximum of the density on a bond between two like atoms of a non-metal or metalloid to those atoms.", "Electrons between the atoms, as in an electride, count as an atom's unless the density has a maximum there.", "The remaining notes are on the crystal's structure and ground state.", "r²SCAN puts the magnetic metals Cr, Fe and Co too low in energy beside many of their compounds, so one that has been made can seem unstable, most of all where that element is among its competing phases.", "r²SCAN can give a metal moments that are too large, or that the real one lacks, and can choose the wrong order."], "structure": {"cell": {"a": 5.741}, "sites": [["V", "4a", 0, 0, 0], ["Fe", "4c", 0.25, 0.25, 0.25], ["Ni", "4d", 0.75, 0.75, 0.75], ["Al", "4b", 0.5, 0.5, 0.5]], "relaxed_in": "r²SCAN", "starting_structure": "a calculated one from the Open Quantum Materials Database"}, "values": {"mean_charges_e": {"V": 1.0, "Fe": -1.38, "Ni": -1.4, "Al": 1.78}, "mean_basin_volumes_Å3": {"V": 9.8, "Fe": 16.1, "Ni": 15.5, "Al": 5.9}}, "ground_state": {"method": "r²SCAN", "program": "our DFT code", "energy_above_hull_meV_per_atom": 61, "magnetic_order": "ferromagnetic"}, "run_times": {"this_property": ["Our DFT code, r²SCAN single point with Bader charges (4 atoms, 16×16×16 k-mesh, spin-polarised): 67 s on 4 vCPUs (Intel Xeon)."]}}